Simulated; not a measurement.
{"formula": "BaNi3V2O8(OH)2", "space_group": "R-3m", "property": "surface energy and band edges", "of": {"face": "(0 1 -1 2)", "termination": "H, with half a plane of Ni at 0.08 Å and O at 0.34 Å beneath it as cut"}, "method": {"name": "r²SCAN+U (U = 2.4 eV on Ni and 1 eV on V) on a slab, with HSE06 for the band edges that are marked so", "program": "dft", "known_error": "Magnets with a gap are untested, and on ten faces of other crystals ionisation energies were on average 0.8 eV too low in r²SCAN and 0.4 eV off in HSE06, and up to 1.7 and 1.1 too low. No slab in those tests had a U."}, "notes": ["The slab was started in the crystal's magnetic order, and no other was tried at the face.", "The band edges are the crystal's own, and leave out the face's states in the gap.", "The moments are sizes, for each element's outermost atoms, however deep those lie. Each is within a sphere whose radius is about 0.4 of its atom's shortest bond, so a change in that bond at the face changes the value by that alone.", "The cut isn't flat, but goes round some atoms.", "The cut breaks 13.2 Ni–O (1.95 to 2.12 Å) and 4.4 Ba–O (2.84 Å) bonds per nm², besides 4.4 Ba–O (3.39 Å) and 4.4 O–H (1.61 Å) contacts, for the two new faces together.", "With a U, the d or f electrons at a face may have several states, and no other was sought.", "The slab is bare and stoichiometric. A learned potential (PET-OMat) chose its cut and starting positions, from which r²SCAN+U relaxed it, with its middle held. A reconstruction may have been missed.", "The remaining notes are on the crystal's structure and ground state.", "In our tests on oxides of divalent Mn or Ni, the gap in r²SCAN with a U was mostly too narrow, by up to 1.8 eV.", "r²SCAN+U can choose the wrong magnetic order, or give one to a crystal that really has none."], "structure": {"cell": {"a": 5.868, "c": 20.981}, "sites": [["Ba", "3a", 0, 0, 0], ["Ni", "9d", 0.5, 0, 0.5], ["V", "6c", 0, 0, 0.4153], ["O", "6c", 0, 0, 0.2123], ["O", "6c", 0, 0, 0.336], ["O", "18h", 0.1632, 0.8368, 0.5593], ["H", "6c", 0, 0, 0.2592]], "relaxed_in": "r²SCAN+U (U = 2.4 eV on Ni and 1 eV on V)", "starting_structure": "a calculated one from the Materials Project", "slab": {"atoms": 108, "thickness_A": 27.4, "surface_cell": {"a": 5.87, "b": 7.77, "gamma": 90.0}}}, "values": {"surface_energy_J_per_m2": 0.94, "ionisation_energy_eV": 5.49, "electron_affinity_eV": 2.76, "ionisation_energy_hse06_eV": 6.14, "electron_affinity_hse06_eV": 2.31, "gap_at_face_eV": 2.21, "empty_surface_states_below_conduction_bottom_eV": 0.52, "tensile_surface_stress_averaged_over_directions_N_per_m": 0.4, "outer_atoms_move_out_from_slab_middle_A": {"H": 0.25}, "moment_within_spheres_of_topmost_atoms_μB": {"Ni": 1.57}, "their_moment_within_spheres_in_the_crystal_μB": {"Ni": 1.67}}, "ground_state": {"method": "r²SCAN+U", "program": "dft", "energy_above_hull_meV_per_atom": 0, "magnetic_order": "antiferromagnetic"}, "notes_on_the_results": {"notes": ["The remaining notes are on the crystal's structure and ground state.", "The crystal's relaxation began in space group C2/m with 18 atoms in the primitive cell, and ended within 0.03 Å of the higher symmetry of space group R-3m."]}, "run_times": {"this_property": ["The learned potential PET-OMat, first guess at the structure, which DFT may not use (36 atoms): 11 s on 4 vCPUs (Intel Xeon).", "The learned potential PET-OMat, screening and relaxations of candidate slabs, 5 runs: from 8 s (at most 96 atoms) to 23 min (at most 200 atoms, 9 faces) on 16 vCPUs, summing to 35 min.", "r²SCAN+U relaxation in a fixed cell, 6 runs (spin-polarised, cell with vacuum): from 99 s (72 atoms, 6 k-points, 6 steps) to 11 min (216 atoms, 4 k-points, 7 steps) on 16 vCPUs (AMD EPYC), summing to 32 min.", "r²SCAN+U single point, 15 runs (spin-polarised): from 27 s (36 atoms, 36 k-points) to 9.2 min (216 atoms, 4 k-points, cell with vacuum) on 16 vCPUs (AMD EPYC), summing to 52 min.", "r²SCAN+U single point (216 atoms, 25 k-points, spin-polarised, cell with vacuum): 49 min on 32 vCPUs (Intel Xeon).", "r²SCAN+U single point with band energies, 4 runs (spin-polarised): from 16 s (36 atoms, 18 k-points, bands at 1 k-point) to 21 min (216 atoms, 4 k-points, bands at 14 k-points, cell with vacuum) on 16 vCPUs (AMD EPYC), summing to 35 min.", "HSE06 single point with band energies (36 atoms, 18 k-points, bands at 3 k-points, spin-polarised): 2.6 min on 16 vCPUs (AMD EPYC).", "HSE06 single point, 3 runs (spin-polarised, cell with vacuum): from 5.3 min (72 atoms, 6 k-points) to 31 min (144 atoms, 4 k-points) on 16 vCPUs (AMD EPYC), summing to 43 min.", "Together these used 79 vCPU-hours.", "These runs were for 4 cuts of its faces together."]}}